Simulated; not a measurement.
{"formula": "BaNb4O11", "space_group": "P6_322", "property": "orbital make-up of the electronic states", "method": {"name": "r²SCAN, with Löwdin's projections of the states", "program": "our DFT code", "known_error": "In our tests on 61 crystals, our DFT code and VASP agreed within 0.05 eV on a centre and 1 point on a share nine times in ten, but another choice of orbitals often changes a share by 10 to 60% of itself, and typically moves a centre by 0.1 eV, or by 0.3 for an early metal's d and 0.7 for a metal's p."}, "notes": ["Our DFT code projects the states on free atoms' orbitals, made orthogonal by Löwdin's method, and our own script averages over energy, so counts and shares are approximate.", "A shell's centre is the mean energy of the middle 80% of its filled states, over all its element's atoms, and its marks are the means around their 10% and 90% points. Its count includes its share of the bonds, so a formally empty shell has one too.", "What a shell has below the lowest energy that is counted, as in the 2s bands of N, O and F, is left out, so its count can be short.", "Energies are from the valence-band top, and states are counted down to −12 eV, or −17 for Ba 5p. A shell may have gaps between its marks, so its centre is a mean and needn't be a level. Weight in a distant band can pull a mark far out, and the centre too.", "The shares of the highest filled and the lowest empty state are means over any states that are degenerate with them. Those within 0.3 eV can differ, since a flatter band nearby can outweigh that state.", "The rest of the states lies in shells that aren't named, such as most elements' outer s, or in no orbital, as between the atoms. Most metals' empty p shells aren't projected on, so their neighbours' counts and shares take in part of that weight.", "The empty d shell of Ba is projected on for the shares, and not for the counts.", "The d shell of Ba is wide enough to take in part of the neighbours' states, so its weight in the filled states can be too high.", "These states are calculated without spin–orbit coupling, which would split Ba 5p.", "The remaining notes are on the crystal's structure and ground state.", "In a wide-gap oxide of Ti, V, Nb, Ta, Mo or W, the gap in r²SCAN is typically 0 to 15% below the measured edge of absorption, by our tests."], "values": {"filled_shells": {"Ba 5p": {"electrons_per_atom": 5.9, "centre_eV": -9.42, "lower_mark_eV": -9.5, "upper_mark_eV": -6.5}, "Nb 4d": {"electrons_per_atom": 2.5, "centre_eV": -3.51, "lower_mark_eV": -5.0, "upper_mark_eV": -1.4}, "O 2p": {"electrons_per_atom": 4.9, "centre_eV": -2.14, "lower_mark_eV": -4.6, "upper_mark_eV": -0.4}}, "shares_within_0.3_eV_of_the_valence_band_top_percent": {"O 2p": 95, "Nb 4d": 2, "the rest": 2}, "shares_within_0.3_eV_of_the_conduction_band_bottom_percent": {"Nb 4d": 83, "O 2p": 13, "Ba 5d": 1, "the rest": 3}, "shares_of_the_highest_filled_state_percent": {"O 2p": 96, "Nb 4d": 2, "the rest": 2}, "shares_of_the_lowest_empty_state_percent": {"Nb 4d": 86, "O 2p": 12, "the rest": 2}}, "structure": {"cell": {"a": 6.335, "c": 12.458}, "sites": [["Ba", "2c", "1/3", "2/3", 0.25], ["Nb", "2d", "1/3", "2/3", 0.75], ["Nb", "6g", 0.6474, 0, 0], ["O", "4f", "1/3", "2/3", 0.0329], ["O", "6g", 0.2405, 0, 0], ["O", "12i", 0.0716, 0.437, 0.6519]], "relaxed_in": "r²SCAN", "starting_structure": "a calculated one from the Materials Project"}, "ground_state": {"method": "r²SCAN", "program": "our DFT code", "energy_above_hull_meV_per_atom": 22, "magnetic_order": "none"}, "notes_on_the_results": {"notes": ["The highest energy at which Ba 5p holds most of the states is −9.33 eV, and the next band begins 3.85 eV above that."]}, "run_times": {"this_property": ["Our DFT code, r²SCAN single point with density of states, 2 runs (32 atoms, 75 k-points, 500-point k-mesh for the density of states): 54 s each on 16 vCPUs (AMD EPYC).", "Of these, the runs added for the analysis of the shells (methods run: r²SCAN) used 14 vCPU-minutes.", "Of these, the runs added for the analysis of the band edges (methods run: r²SCAN) used 14 vCPU-minutes.", "A calculation may also rest on runs that weren't added for it."]}}